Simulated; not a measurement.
{"formula": "CaYIn6", "space_group": "P4/mmm", "property": "optical response and colour of a metal", "method": {"name": "r²SCAN", "program": "dft", "known_error": "In our tests on 21 metals, its reflectance near 633 nm missed the measured one by 4 percentage points in the median, but by 19 to 28 in copper, TiN and AuAl₂, and in an earlier test by 38 in VN."}, "notes": ["The spectrum is that of independent particles, without local fields or spin–orbit coupling. The free electrons' damping isn't calculated, but taken as 0.1 eV. The transitions between bands are smeared by 0.1 eV, and their lifetimes, which would smooth peaks and dips, are left out.", "A reflectance is a flat surface's at normal incidence, and the colour is that of its mirror reflection in daylight. They and ε are means over polarisations. The film is free-standing and has that mean ε, and the sunlight is AM1.5G. The sphere is far smaller than the wavelength, and a value for a range is a mean over photon energy.", "The lowest plasmon is taken as the first energy at which ε₁ rises through zero with an ε₂ under 2, or under 5 if that zero is sharp. The strongest peak of energy loss can lie far higher. Over 8 eV ε₁ often grazes zero, so the plasmon can be many eV wide, and another zero could have counted. Its energy hasn't been tested against measurement."], "values": {"unscreened_plasma_energy_of_free_electrons_eV": 6.26, "least_unscreened_plasma_energy_over_polarisations_eV": 6.16, "polarisation_of_plasmon_and_onset": "none, as they are those of the mean ε", "lowest_plasmon_eV": 11.92, "interband_onset_eV": null, "reflectance_percent": {"450 nm": 75, "550 nm": 78, "633 nm": 78, "650 nm": 78}, "permittivity_at_633_nm": {"ε1": -25, "ε2": 23}, "interband_ε2": {"0.5 eV": 44, "0.75 eV": 61, "1 eV": 51, "1.25 eV": 48, "1.5 eV": 43, "2 eV": 21, "3 eV": 7.6, "5 eV": 6.1}, "plasmonic_quality_−ε1/ε2_at_633_nm": 1.1, "colour_CIELAB": {"L*": 91, "a*": 0, "b*": 3, "C*": 3}, "sunlight_absorbed_by_an_opaque_piece_percent": 23, "daylight_through_a_10_nm_film_percent": 19, "width_of_hyperbolic_range_eV": 0.0, "absorption_of_a_small_sphere_in_water_um2_per_um3": {"400 to 700 nm": 12, "700 to 1350 nm": 2.6}, "mean_interband_ε2_from_800_to_2500_nm": 51}, "structure": {"cell": {"a": 4.638, "c": 9.302}, "sites": [["Ca", "1a", 0, 0, 0], ["Y", "1b", 0, 0, 0.5], ["In", "1c", 0.5, 0.5, 0], ["In", "1d", 0.5, 0.5, 0.5], ["In", "4i", 0, 0.5, 0.2509]], "relaxed_in": "r²SCAN", "starting_structure": "a calculated one, made by putting other elements into a structure from the Materials Project or the Crystallography Open Database and relaxing it with the learned potential PET-OMat"}, "ground_state": {"method": "r²SCAN", "program": "dft", "energy_above_hull_meV_per_atom": 20, "magnetic_order": "none"}, "notes_on_the_results": {"notes": ["The free electrons' plasma energy is 6.26 eV (6.2 across c and 6.5 along c). With the transitions between bands, the lowest plasmon lies at 11.92 eV, where the mean ε₁ rises through zero and ε₂, with the free electrons' part, is 0.12.", "The mean ε₂ of the transitions between bands is already over 1 at 0.3 eV, the lowest energy that is looked at, so no onset is given. A clear window, in which it stays under 1 just above the plasmon, is looked for only where the plasmon lies under 5 eV.", "At 633 nm, depending on the polarisation, it reflects 78% across c and 80% along c, a contrast of 2 points.", "The absorption of a small sphere of it in water has no strong, clear peak between 0.5 and 5 eV, but rises to 87 μm² per μm³ by 5 eV. The sphere's plasmon needs ε₁ near −3.5 and a small ε₂."]}, "run_times": {"this_property": ["r²SCAN single point with independent-particle optics (8 atoms, 294 k-points, 66 empty bands): 19 min on 4 vCPUs (AMD EPYC)."]}}